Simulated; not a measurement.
{"film": "amorphous ZrSiO₄", "guest": "Hf", "method": "Plane-wave PAW DFT in our DFT code, at Γ, in fixed periodic cells with one added atom of the guest. Many starts were proposed by a learned potential, and r²SCAN found every structure here, with a cutoff of 330 eV, coarse grids and a held total spin. Energies are single points at those structures, with a free spin and the program's search for lower electronic states, in r²SCAN, r²SCAN+rVV10 and PBEsol at 570 eV, and in HSE06 and DD-PBE0 at 510 eV. (The cutoffs are smooth, and the program's warnings quote their upper ends, 10% higher.) Another method may prefer another site, spin or path than r²SCAN's. DD-PBE0 is PBE0 with 1/ε∞ of exact exchange, here 0.3. A full shell with a wide gap was tested for a magnetic state only in r²SCAN. There is no spin–orbit coupling, and no thermal or zero-point term. A cell's highest filled and lowest empty Kohn–Sham levels are given where they lie at the guest, shifted for its images, which can put them outside the gap.", "cells": "The film is modelled by 6 periodic cells, with no surface, which were chosen from 8 for a low energy, a wide gap and few dangling bonds. First the learned potential PET-MAD-S 1.6 quenched them from the melt at a median rate of about 70 K/ps, with springs to keep hot anions from pairing. r²SCAN, in an earlier build of our DFT code, then aged each by keeping whichever of over 100 local disturbances lowered it, and r²SCAN+rVV10 relaxed it to zero stress. This record uses 2 of them.", "check_against_measurements": "We found no measured energy of solution or charge level to check these against. Ten ions' bonds in silica, two silicate glasses and As₂Se₃ were a mean of 3.7% from those in X-ray absorption, and mostly too long, which missed our mark of 3%. The measured ions have compensating charges nearby, which these lack, and six are in a glass of another composition.", "known_errors": "Cells scatter by a median 0.14 eV, and in 10 trials another seed's first search moved the stablest energy by a mean of 0.15 eV (each about 6% of a typical one), and at worst by 0.65 eV. In cells four times as large, 9 energies at charge +1 moved by a mean of 0.02 eV (about 1%), 16 at +2 by 0.10 eV (2%), and 10 at higher charges by 0.25 eV (5%), and at worst by 0.53 eV. About a tenth of charged sites have a potential that is centred away from the guest, and can be further off. VASP's r²SCAN, at the same structures, differed from 21 energies of solution by a mean of 0.04 eV (1.5%). A search twice as hard found a site over 0.1 eV lower for 16 of 81 charges, and ended that much higher for 3. Real films have rarer and deeper sites, and other defects, than a few small cells do, and their density may differ.", "film_alone": {"atoms_in_a_cell": {"O": 72, "Si": 18, "Zr": 18}, "density_g_per_cm3": 3.84, "r²SCAN_permittivity_at_Γ_as_a_median_of_three_cells": {"static": 10.43, "optical": 3.29}, "gap_at_Γ_eV": {"r²SCAN": 4.34, "r²SCAN+rVV10": 4.32, "PBEsol": 3.81, "HSE06": 5.51, "DD-PBE0": 6.78}}, "definitions": "An energy of solution is that of moving one atom from its own crystal (hcp Hf, relaxed in each semilocal method on a dense mesh), or from the vacuum, to the lowest site found in a cell. Any electrons go to or from the middle of that method's gap. A real contact sets another Fermi level, and each eV higher adds the charge × 1 eV, so a negative energy needn't mean that the metal dissolves. A charge is the whole cell's, and needn't be the guest's oxidation state. Its images are corrected by Kumagai and Oba's scheme. Charges from 0 to +4 were tried. A learned potential relaxed over 100 starts in a cell, in its voids and its bonds, and at each charge r²SCAN relaxed the lowest few and some others. In cell 1 r²SCAN also started from low sites found there for Sn, Zr and Ru. In cell 2 r²SCAN also started from low sites found there for Ta, V and W. The guest replaces no atom, so a slow reaction with the film could end lower. A charge has values only if r²SCAN leaves no loose electron, hole or spin in the film in at least half of the cells, though the film's own bonds may take up or give a pair of electrons. A level under 0 or over the gap lies in a band. Two of the film's atoms count as bonded up to 0.33 Å over their covalent radii's sum, unless both are Si, Ge, B or P and they share two or more N, O or C neighbours. A bond is listed as broken or made only if their distance also changes by over 0.5 Å, and a metal's contacts with metals, Si or Ge aren't listed.", "stablest_charge_at_mid-gap": {"r²SCAN": "+4", "r²SCAN+rVV10": "+4", "PBEsol": "+4", "HSE06": "+4", "DD-PBE0": "+4"}, "its_mean_energy_of_solution_eV": {"from_its_crystal": {"r²SCAN": -5.39, "r²SCAN+rVV10": -5.5, "PBEsol": -5.07}, "from_the_free_atom": {"r²SCAN": -11.75, "r²SCAN+rVV10": -12.19, "PBEsol": -12.13, "HSE06": -12.24, "DD-PBE0": -12.55}}, "references'_moments_μB": {"the_free_atom": 2.0}, "methods_agree_on": {"the_sign_from_its_crystal": true, "the_sign_from_the_free_atom": true}, "by_charge": {"+4": {"mean_from_its_crystal_eV": {"r²SCAN": -5.39, "r²SCAN+rVV10": -5.5, "PBEsol": -5.07}, "mean_from_the_free_atom_eV": {"r²SCAN": -11.75, "r²SCAN+rVV10": -12.19, "PBEsol": -12.13, "HSE06": -12.24, "DD-PBE0": -12.55}, "r²SCAN_lowest_sites": {"cell 1": {"from_its_crystal_eV": -6.4, "charge_correction_in_that_eV": 2.01, "film's_bonds_changed": {"broken": {"Zr–O": 16, "Si–O": 1}, "made": {"Zr–O": 12, "Si–O": 2}}, "neighbours_Å": "O 1.94, O 1.99, O 2.15, O 2.16, O 2.28, O 2.31, O 2.48", "guest's_Bader_charge_e": 2.74, "cell's_moment_μB": 0, "atoms_within_3.6_Å_of_the_guest_xyz": "O 0.59 -1.04 -1.53; O 0.31 1.86 -0.64; O -1.99 0.61 -0.49; O 0.23 -1.51 1.52; O 1.84 0.20 1.33; O -0.94 1.26 1.70; O -1.60 -1.89 0.03; Si 1.40 -0.81 2.54; Zr -1.60 2.64 0.19; Si -1.03 -2.59 1.41; Zr -3.19 -0.92 -0.63; Si 0.38 -2.38 -2.37; Si -0.60 1.30 3.26"}, "cell 2": {"charge_correction_in_that_eV": 2.34, "film's_bonds_changed": {"broken": {"Zr–O": 5, "Si–O": 2}, "made": {"Zr–O": 7, "Si–O": 3}}, "neighbours_Å": "O 1.85, O 1.96, O 2.11, O 2.20, O 2.48", "guest's_Bader_charge_e": 2.7, "cell's_moment_μB": 0, "atoms_within_3.6_Å_of_the_guest_xyz": "O 0.82 -1.51 0.69; O 0.40 1.44 1.26; O -1.63 -0.29 1.30; O -0.75 0.04 -2.07; O 1.42 1.21 -1.63; Si 0.34 1.06 -2.81; Zr -1.23 1.48 2.67; Si -2.31 -1.56 2.16; Si 1.78 -2.61 1.64"}}}}, "charges_with_no_value": {"0": "In r²SCAN an electron lies in the film, away from the guest, in most or all of the cells.", "+1": "In r²SCAN an electron lies in the film, away from the guest, in most or all of the cells.", "+2": "In r²SCAN an electron lies in the film, away from the guest, in most or all of the cells.", "+3": "In r²SCAN an electron lies in the film, away from the guest, in most or all of the cells."}, "run_times": ["the guest's starting places, by geometry alone, 2 runs: 6 to 8 s each on 4 vCPUs (AMD EPYC 9755).", "relaxations with a learned potential, and not DFT, 20 runs (109 atoms): 5 to 28 s each on one shared H100.", "relaxations at each charge, in r²SCAN at the searches' cutoff, in our DFT code, 2 runs (109 atoms): 102 to 148 s each on one H100.", "relaxations at each charge, in r²SCAN at the searches' cutoff, in our DFT code, 9 runs (109 atoms): 212 to 2,107 s each on 4 vCPUs (AMD EPYC 9755).", "relaxations of the film with the guest taken out, in r²SCAN at the searches' cutoff, in our DFT code, 4 runs (108 atoms): 146 to 668 s each on 4 vCPUs (AMD EPYC 9755).", "single points in r²SCAN, with the search for lower states, in our DFT code, 4 runs (108 atoms): 178 to 268 s each on 8 vCPUs (AMD EPYC 9755).", "single points in r²SCAN, then r²SCAN+rVV10, then PBEsol, with the search for lower states, in our DFT code, 8 runs (108 to 109 atoms): 109 to 1,379 s each on 8 vCPUs (AMD EPYC, AMD EPYC 9755).", "single points in HSE06, then DD-PBE0, with the search for lower states, in our DFT code, 2 runs (108 atoms): 16 to 18 s each on one H200.", "single points in HSE06, then DD-PBE0, with the search for lower states, in our DFT code, 6 runs (109 atoms): 18 to 65 s each on one H100.", "the free atom in r²SCAN, in our DFT code (1 atoms): 132 s on 8 vCPUs (AMD EPYC).", "the free atom in r²SCAN+rVV10, in our DFT code (1 atoms): 177 s on 8 vCPUs (AMD EPYC).", "the free atom in PBEsol, in our DFT code (1 atoms): 54 s on 8 vCPUs (AMD EPYC).", "the free atom in HSE06, in our DFT code (1 atoms): 108 s on 8 vCPUs (AMD EPYC).", "the free atom in DD-PBE0, in our DFT code (1 atoms): 157 s on 8 vCPUs (AMD EPYC 9755).", "the guest's own crystal, relaxed in r²SCAN, in our DFT code (2 atoms): 23 s on 8 vCPUs (AMD EPYC).", "the guest's own crystal, relaxed in r²SCAN+rVV10, in our DFT code (2 atoms): 26 s on 8 vCPUs (AMD EPYC).", "the guest's own crystal, relaxed in PBEsol, in our DFT code (2 atoms): 13 s on 8 vCPUs (AMD EPYC)."]}